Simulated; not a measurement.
{"material": "amorphous Ge₄₇Se₅₃", "family": "selector and phase-change alloys", "design": {"base": "Se", "second": "Ge", "second_percent": 47, "third": null, "third_percent": 0, "fourth": null, "fourth_percent": 0}, "nominal_atomic_percent": {"Ge": 47.0, "Se": 53.0}, "method": "One cell of this glass, which learned potentials quenched from the melt and DFT then relaxed. One cell's values scatter about the glass's. The melts were cooled under a load, which was chosen to bring six trial glasses near their measured densities. So fast a quench leaves more disorder than a real glass has, and the composition may really crystallise or unmix. VASP then calculated the cells in r²SCAN+rVV10 at one k-point, without spin. A cell counts as relaxed if no force is over 0.15 eV/Å. A learned potential proposes how the ions follow a strain or a field, and directions in which it slides are pinned. That can leave one cell's modulus a fifth too high. The moduli are Voigt's averages, an upper bound. Neighbours are counted within 0.4 Å of the sum of their covalent radii but not across four-membered rings, and their means are over the atoms. The mean bond length averages each kind of bond's median. The formation energy is from the elements' crystals and molecules, whose runs had their own cutoff and k-meshes, with no correction. The electrons' responses are plain r²SCAN's. The spectrum is of independent electrons on a finer mesh, with the empty bands raised by HSE06's shift. Tauc's line is fitted where α is 100,000 to 400,000 per cm. The index is at 1550 nm, from that spectrum alone. The index leaves out the defects' absorption, below the Tauc gap or under 0.25 eV in r²SCAN. A nearly gapless cell's index can be a fifth from the others'.", "check_against_measurements": {"summary": "Against measurements on chalcogenide films and glasses, this method's mean error, and its root-mean-square error in a change, were: density 3% low and 4% (32 cases, and 1 with no value); Young's modulus 14% low and 20% (32 cases); index 7% high and 11% (18 cases); dielectric constant κ 4% high and 24% (8 cases, and 2 with no value); Tauc gap 22% low and 29% (27 cases). Over amorphous materials of all sorts, they were 1% high and 2% for 50 bond lengths, and 1% high and 13% for 53 coordination numbers. Between like materials the Tauc gap did no better than predicting no change. There were too few cases to judge dielectric constant κ. No formation energy or thermal conductivity was compared.", "properties": {"density": {"bar": "met", "least_change_taken_as_resolved": "10%"}, "Young's modulus": {"bar": "missed, with an error in a change of 20%, against a bar of 13% and 44% for predicting no change", "least_change_taken_as_resolved": "22%"}, "refractive index": {"bar": "missed, with an error in a change of 11%, against a bar of 3.5% and 22% for predicting no change", "least_change_taken_as_resolved": "13%"}, "mean bond length": {"bar": "missed, with an error in a change of 2.7% among films, against a bar of 2% and 22% for predicting no change", "least_change_taken_as_resolved": "4%"}, "mean coordination number": {"bar": "missed, with an error in a change of 13% (15% among films), against a bar of 10% and 69% for predicting no change", "least_change_taken_as_resolved": "17%"}}, "failed": {"Tauc gap, between like materials": "an error in a change of 29%, against a bar of 9% and 24% for predicting no change"}}, "atoms_in_the_cell": {"Ge": 47, "Se": 53}, "density_g_per_cm3": 4.685, "youngs_modulus_gpa": 28.91, "mean_coordination": 2.94, "mean_bond_length_angstrom": 2.468, "formation_energy_ev_per_atom": -0.145, "bulk_modulus_gpa": 20.707, "shear_modulus_gpa": 11.406, "failures": [], "structure_from_the_learned_potential": {"cubic_cell_side_angstrom": 13.9, "positions_angstrom": {"Ge": [[10.355, 5.622, 12.113], [9.246, 8.058, 11.469], [4.602, 2.16, 11.865], [5.964, 9.623, 4.866], [7.281, 2.502, 1.569], [8.662, 1.539, 7.098], [7.932, 10.204, 8.002], [4.47, 1.087, 3.408], [12.819, 13.006, 7.472], [2.289, 11.816, 7.0], [6.788, 2.929, 7.893], [0.099, 4.335, 10.811], [7.267, 5.921, 8.213], [8.725, 0.531, 4.77], [4.82, 9.473, 11.948], [9.385, 12.113, 7.669], [2.819, 2.117, 5.304], [11.898, 8.906, 13.818], [9.003, 8.513, 6.601], [5.806, 10.861, 6.994], [10.353, 11.794, 11.079], [4.723, 2.547, 9.223], [3.877, 12.799, 10.902], [4.047, 6.267, 6.891], [11.631, 1.268, 11.247], [11.455, 5.95, 2.295], [1.796, 7.812, 7.641], [11.951, 1.205, 8.729], [5.622, 6.461, 0.13], [5.614, 13.44, 0.367], [1.594, 0.831, 9.419], [13.015, 11.908, 1.406], [0.845, 5.37, 3.28], [1.113, 12.983, 3.541], [12.131, 6.99, 5.505], [12.596, 7.653, 9.131], [12.201, 3.287, 4.888], [4.901, 11.105, 1.097], [10.396, 1.985, 3.505], [10.829, 12.84, 0.408], [2.017, 9.626, 3.957], [10.913, 3.095, 13.817], [4.447, 4.344, 0.798], [4.062, 6.45, 10.79], [8.381, 8.744, 13.795], [6.459, 13.428, 4.125], [1.88, 6.88, 13.526]], "Se": [[0.116, 2.612, 8.734], [11.154, 9.126, 5.778], [6.39, 6.571, 11.775], [3.448, 0.873, 7.97], [6.799, 10.541, 13.361], [11.36, 9.464, 11.54], [10.591, 5.306, 4.915], [9.178, 3.723, 2.338], [12.256, 6.575, 13.554], [0.662, 12.565, 9.249], [2.297, 0.841, 11.675], [7.904, 9.815, 10.311], [6.638, 4.701, 6.274], [13.115, 11.603, 3.811], [5.621, 7.598, 8.418], [2.527, 6.322, 1.989], [13.081, 3.973, 2.328], [3.291, 11.325, 12.785], [11.394, 11.32, 8.74], [0.038, 9.853, 0.459], [3.958, 1.123, 1.01], [12.349, 13.024, 12.164], [3.056, 4.789, 12.602], [3.49, 4.634, 8.942], [5.963, 2.995, 3.471], [1.018, 8.066, 9.915], [6.681, 3.526, 13.475], [0.904, 9.749, 6.368], [0.704, 0.953, 4.939], [6.912, 11.188, 3.273], [1.896, 4.492, 5.171], [7.586, 7.852, 4.842], [13.211, 2.601, 12.472], [8.828, 0.078, 9.008], [13.367, 7.428, 3.498], [6.017, 13.178, 6.538], [10.684, 2.832, 7.459], [11.596, 1.11, 1.517], [1.065, 13.302, 1.212], [10.136, 12.6, 5.462], [13.633, 6.26, 7.204], [5.984, 0.002, 11.891], [4.126, 8.295, 4.321], [7.545, 7.134, 1.38], [7.763, 0.2, 1.332], [9.466, 6.753, 8.089], [11.801, 5.318, 10.104], [3.984, 8.306, 0.118], [9.547, 1.828, 12.165], [3.918, 10.415, 8.306], [10.15, 9.511, 1.386], [3.141, 11.882, 4.154], [7.611, 4.182, 9.774]]}}, "structure_relaxed_by_dft": {"cubic_cell_side_angstrom": 13.913, "positions_angstrom": {"Ge": [[10.493, 5.466, 12.497], [9.021, 7.955, 11.398], [4.771, 2.358, 11.598], [6.003, 9.62, 4.867], [7.289, 2.505, 1.639], [8.751, 1.599, 7.059], [7.856, 10.222, 8.035], [4.629, 1.075, 3.614], [12.848, 12.935, 7.579], [2.079, 11.727, 6.876], [6.78, 2.901, 7.74], [0.191, 4.205, 10.873], [7.158, 5.921, 8.302], [8.805, 0.541, 4.759], [4.926, 9.508, 11.789], [9.352, 12.11, 7.646], [2.875, 2.235, 5.337], [11.871, 8.928, 13.799], [8.955, 8.471, 6.753], [5.763, 10.868, 6.975], [10.348, 11.708, 11.189], [4.697, 2.42, 8.989], [4.158, 12.969, 10.737], [4.021, 6.259, 6.831], [11.723, 1.145, 11.287], [11.334, 6.111, 2.376], [1.748, 7.662, 7.618], [11.932, 1.144, 8.763], [5.522, 6.551, 0.156], [5.602, 13.573, 0.376], [1.612, 0.802, 9.336], [13.084, 11.888, 1.421], [0.783, 5.588, 3.243], [1.209, 13.023, 3.546], [12.061, 6.928, 5.619], [12.56, 7.524, 9.21], [12.266, 3.373, 4.842], [4.695, 11.27, 0.86], [10.52, 1.989, 3.473], [10.908, 12.874, 0.429], [2.057, 9.606, 3.908], [11.003, 3.055, 13.76], [4.384, 4.436, 0.9], [4.007, 6.391, 10.773], [8.303, 8.778, 13.761], [6.569, 13.373, 4.125], [1.807, 6.945, 13.355]], "Se": [[0.093, 2.579, 8.741], [11.135, 9.071, 6.016], [6.321, 6.488, 11.796], [3.361, 0.709, 7.737], [6.745, 10.625, 13.34], [11.298, 9.324, 11.515], [10.518, 5.254, 5.004], [9.346, 3.649, 2.108], [12.382, 6.592, 13.809], [0.594, 12.599, 9.445], [2.54, 0.967, 11.523], [7.897, 10.041, 10.366], [6.671, 4.798, 6.266], [13.207, 11.647, 3.837], [5.551, 7.641, 8.466], [2.331, 6.643, 1.88], [13.027, 4.145, 2.345], [3.381, 11.437, 12.55], [11.339, 11.296, 8.811], [0.027, 9.85, 0.424], [3.939, 1.152, 1.276], [12.449, 12.932, 12.262], [3.03, 4.755, 12.666], [3.511, 4.564, 8.885], [6.17, 2.973, 3.657], [0.964, 8.043, 9.896], [6.581, 3.584, 13.622], [0.824, 9.538, 6.293], [0.774, 1.126, 4.7], [6.931, 11.146, 3.248], [1.999, 4.706, 5.007], [7.639, 7.844, 4.902], [13.349, 2.459, 12.522], [8.868, 0.117, 8.95], [13.223, 7.556, 3.605], [6.108, 13.171, 6.544], [10.73, 2.893, 7.583], [11.792, 1.132, 1.521], [1.22, 13.135, 1.186], [10.202, 12.608, 5.474], [13.579, 6.09, 7.269], [6.089, 0.174, 11.925], [4.174, 8.267, 4.285], [7.389, 7.293, 1.442], [7.764, 0.194, 1.386], [9.392, 6.713, 8.266], [11.804, 5.175, 10.412], [3.899, 8.393, 13.841], [9.623, 1.715, 12.242], [3.81, 10.471, 8.206], [10.108, 9.557, 1.326], [3.185, 11.883, 4.346], [7.467, 4.072, 9.765]]}}, "run_times": ["melt and quench on a learned NEP in LAMMPS, and an anneal on PET-MAD-S 1.6, 6 runs (100 atoms): 844 to 1,565 s each on 4 vCPUs (AMD EPYC).", "r²SCAN+rVV10 relaxation in VASP, 6 runs (100 atoms): 319 to 1,264 s each on 16 vCPUs (AMD EPYC, Intel Xeon).", "r²SCAN response to a field in VASP, 4 runs (100 atoms): 2,264 to 3,148 s each on 16 vCPUs (AMD EPYC).", "r²SCAN+rVV10 force constants in VASP, 4 runs (100 atoms): 411 to 595 s each on 16 vCPUs (AMD EPYC, Intel Xeon).", "r²SCAN+rVV10 elastic constants in VASP, 6 runs (100 atoms): 568 to 1,225 s each on 16 vCPUs (AMD EPYC, Intel Xeon).", "HSE06 levels in VASP, 4 runs (100 atoms): 133 to 157 s each on 16 vCPUs (AMD EPYC, Intel Xeon).", "r²SCAN optical spectrum in VASP, 4 runs (100 atoms): 314 to 632 s each on 16 vCPUs (AMD EPYC, Intel Xeon)."]}